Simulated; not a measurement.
{"formula": "TiPdAl", "space_group": "P6_3/mmc", "property": "surface energy and work function", "of": {"face": "(1 0 -1 0)", "terminations": ["PdAl, with 2 Ti at 1.28 Å beneath it as cut", "PdAl, with 2 Ti at 1.27 Å beneath it as cut"]}, "method": {"name": "r²SCAN on a slab", "program": "dft", "known_error": "In our r²SCAN tests on four faces of Fe and Ni, work functions were 0.25 to 1.0 eV too low, and Fe's mean surface energy matched measurement; other magnets' are untested."}, "notes": ["The slab was started in the crystal's magnetic order, and no other was tried at the face.", "The surface stress is rough: in our test on one face of a metal, it went from 0.8 to 1.9 N/m with the mesh and the thickness.", "The moments are sizes, for each element's outermost atoms, however deep those lie. Each is within a sphere whose radius is about 0.4 of its atom's shortest bond, so a change in that bond at the face changes the value by that alone.", "The slab's two sides differ, so its energy and stress are their means, and any pair of numbers is in the order of the terminations.", "The slab is bare and stoichiometric. A learned potential (PET-OMat) chose its cut and starting positions, from which r²SCAN relaxed it, with its middle held. A reconstruction may have been missed, and no other thickness was tried."], "caution": "The crystal's structure or ground state is in some doubt; see the notes after the results.", "structure": {"cell": {"a": 4.425, "c": 5.429}, "sites": [["Ti", "2a", 0, 0, 0], ["Pd", "2c", "1/3", "2/3", 0.25], ["Al", "2d", "1/3", "2/3", 0.75]], "relaxed_in": "r²SCAN", "starting_structure": "a calculated one, made by putting other elements into a structure from the Materials Project or the Crystallography Open Database and relaxing it with the learned potential PET-OMat", "slab": {"atoms": 48, "thickness_A": 15.3, "surface_cell": {"a": 4.42, "b": 10.86, "gamma": 90.0}}}, "values": {"mean_surface_energy_J_per_m2": 2.07, "work_function_eV": [4.82, 4.88], "mean_tensile_surface_stress_averaged_over_directions_N_per_m": 3.2, "outer_atoms_move_out_from_slab_middle_A": [{"Al": -0.02, "Pd": -0.09}, {"Pd": -0.11, "Al": 0.03}], "moment_within_spheres_of_topmost_atoms_μB": [{"Ti": 0.75}, {"Ti": 0.43}], "their_moment_within_spheres_in_the_crystal_μB": [{"Ti": 0.45}, {"Ti": 0.45}]}, "ground_state": {"method": "r²SCAN", "program": "dft", "energy_above_hull_meV_per_atom": 0, "magnetic_order": "antiferromagnetic"}, "notes_on_the_results": {"notes": ["The cut breaks 16.7 Pd–Al (2.55 to 2.56 Å), 16.7 Ti–Al (2.88 to 2.90 Å) and 16.7 Ti–Pd (2.88 to 2.91 Å) bonds per nm², for the two new faces together.", "Another cut of this face gives 2.07 J/m², as the mean of its two sides.", "The remaining notes are on the crystal's structure and ground state.", "DFT often gives a metal weak moments that the real one lacks, so this one's may not be real.", "In its magnetic order, a distortion shifts atoms by up to 0.03 Å, which is averaged out in the structure that is given."]}, "run_times": {"this_property": ["The learned potential PET-OMat, first guess at the structure, which DFT may not use (24 atoms): 11 s on 4 vCPUs (Intel Xeon).", "The learned potential PET-OMat, screening and relaxations of candidate slabs, 5 runs: from 36 s (at most 96 atoms, 1 face) to 2.2 min (at most 96 atoms, 7 faces) on 16 vCPUs, summing to 6.9 min.", "r²SCAN relaxation in a fixed cell, 6 runs (spin-polarised, cell with vacuum): from 96 s (48 atoms, 36 k-points, 5 steps) to 13 min (96 atoms, 12 k-points, 6 steps) on 16 vCPUs, summing to 37 min.", "r²SCAN single point, 9 runs (spin-polarised): from 83 s (48 atoms, 52 k-points, cell with vacuum) to 17 min (96 atoms, 30 k-points, cell with vacuum) on 16 vCPUs, summing to 53 min.", "Together these used 26 vCPU-hours.", "These runs were for 6 cuts of its faces together."]}}